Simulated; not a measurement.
{"formula": "ScMnPd2", "space_group": "Fm-3m", "property": "magnetic ground state among collinear orders", "method": {"name": "r²SCAN", "program": "dft", "known_error": "On metals of V to Ni other than oxides and halides in our tests, it told rightly whether a magnet has a net moment or is an antiferromagnet in 82 of 96, made strong magnets' net moments 14% too large on average, and gave moments to 13 of 22 that have no magnetic order. Its competing phases and elements may have used any of our builds. Put on one zero, their energies agreed within 0.13 meV per atom in nine of ten, but about one magnetic run in fifty ended in another state."}, "notes": ["The moments are spins alone, and a site's is that within a sphere whose radius is about 0.4 of its atom's shortest bond.", "Moments that are too large can reverse the polarisation's sign, as they do in iron.", "In our tests r²SCAN made most magnetic metals' net moments too large, a few by over half. A weak moment can be several times too large, and even a large one may not be real."], "caution": "Some of these results are doubtful; see the notes after them.", "values": {"magnetic_order": "ferromagnetic", "kind_of_order_is_decided_in_this_method": true, "net_moment_μB_per_formula_unit": 4.53, "magnetisation_T": 0.8, "site_moments_μB": {"Sc": -0.04, "Mn": 4.24, "Pd": 0.14}, "spin_polarisation_at_fermi_level_percent": -3, "list_of_orders": [{"order": "parallel spins", "energy_meV_per_magnetic_atom": 0}, {"order": "spins opposed in 2/3 of the Mn–Mn pairs at 4.53 Å and none at 6.41 Å", "energy_meV_per_magnetic_atom": 0.5}, {"order": "spins opposed in 1/3 of the Mn–Mn pairs at 4.53 Å and 1/3 at 6.41 Å", "energy_meV_per_magnetic_atom": 6.3}, {"order": "spins opposed in 2/3 of the Mn–Mn pairs at 4.53 Å and 1/3 at 6.41 Å", "energy_meV_per_magnetic_atom": 19.0}]}, "structure": {"cell": {"a": 6.404}, "sites": [["Sc", "4a", 0, 0, 0], ["Mn", "4b", 0.5, 0.5, 0.5], ["Pd", "8c", 0.25, 0.25, 0.25]], "relaxed_in": "r²SCAN", "starting_structure": "a calculated one from the Alexandria database"}, "ground_state": {"method": "r²SCAN", "program": "dft", "energy_above_hull_meV_per_atom": 14}, "notes_on_the_results": {"notes": ["By their coarse meshes of k-points, the list's energies can be several meV off.", "The polarisation is averaged over about 0.1 eV, and is negative since it favours the minority spin.", "This is the lowest state found from five collinear starts. The list's distances and energies, per Mn, are from rougher runs with fewer k-points, on the structure relaxed from parallel spins. With the full k-points, and relaxed only where that promised a gain, the best other state lies 14.5 meV per Mn higher. The list leaves out further states, from +39 up."]}}